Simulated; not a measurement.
{"formula": "CaAg2SnSe4", "space_group": "I222", "property": "Pockels effect", "method": {"name": "r²SCAN perturbation theory for χ⁽²⁾, the Raman tensors and the Born charges, and r²SCAN+rVV10 finite displacements for the vibrations at Γ, in a clamped cell at 0 K and at low optical frequency", "program": "The DFT code, with our own scripts for combining those by Veithen, Gonze and Ghosez's formula", "known_error": "The error of these figures isn't known, since our tests against measurement counted no such run."}, "notes": ["A direction in square brackets is a lattice vector's.", "The values leave out spin–orbit coupling.", "The remaining notes are on the crystal's structure and ground state.", "r²SCAN+rVV10 puts Cu's and Ag's filled d levels too high, so such a compound's gap is typically 0.6 to 1.1 eV too narrow, and can close."], "caution": "Some of these results are doubtful; see the notes after them.", "structure": {"cell": {"a": 7.154, "b": 7.429, "c": 7.817}, "sites": [["Ag", "4g", 0, 0.3013, 0], ["Ca", "2b", 0.5, 0, 0], ["Sn", "2c", 0, 0, 0.5], ["Se", "8k", 0.2029, 0.2037, 0.683]], "relaxed_in": "r²SCAN+rVV10", "starting_structure": "a calculated one from the Open Quantum Materials Database"}, "values": {"largest_r_pm_per_V": null, "largest_n3r_pm_per_V": null, "largest_n3r_over_the_permittivity_along_the_field_pm_per_V": null}, "ground_state": {"method": "r²SCAN+rVV10", "program": "dft", "energy_above_hull_meV_per_atom": 69, "magnetic_order": "none"}, "notes_on_the_results": {"notes": ["This run failed a check, so its figures are only in these notes, as calculated, and aren't given as values. In r²SCAN+rVV10 the least direct gap is only 0.68 eV, under our limit of 0.7 eV, below which a response of third order depends strongly on the gap, and may not be converged.", "The electrons' response keeps r²SCAN's own gap, which is about 0.3 eV on its k-mesh, though a mesh can miss the band edges. The cell is clamped, as above its acoustic resonances, so the part that a piezoelectric strain adds is left out.", "r in pm/V, with its electrons' and its ions' parts in brackets, and x, y and z along a, b and c: r₄₁ = −4.78 (−1.33, −3.44), r₅₂ = −2.50 (−1.00, −1.50), r₆₃ = −2.01 (−1.27, −0.74), and symmetry gives the rest.", "The largest coefficient for any polarisation of the light and direction of the field is 4.78 pm/V, for light polarised along [011] and a field along a. The clamped permittivity along that field is 15.4.", "Of that coefficient, taken as positive, the electrons give +1.33 pm/V and the ions +3.44. The ions' largest parts come from the vibrations at 35 cm⁻¹ (+2.93 pm/V, with its kinetic energy 82% on Ag and 11% on Se) and 236 cm⁻¹ (−0.65 pm/V, with 61% on Se and 38% on Sn).", "The electrons' refractive index n at low frequency is 2.898 for light polarised along a, 2.507 along b and 2.833 along c. A field E changes the refractive index n by −n³rE/2.", "The product n³r reaches 90.9 pm/V, for about the same light and field as r.", "The ratio of n³r to the clamped permittivity along the field reaches 5.94 pm/V, for light polarised at θ = 42° from z and φ = 60° from x, and a field at θ = 84° from z and φ = 34° from x. There n is 2.717, the clamped permittivity is 14.1, and r is 4.16 pm/V, of which the electrons give +1.27 pm/V and the ions +2.89. The ions' largest parts come from the vibrations at 35 cm⁻¹ (+2.08 pm/V, with its kinetic energy 82% on Ag and 11% on Se) and 236 cm⁻¹ (−0.46 pm/V, with 61% on Se and 38% on Sn)."]}, "run_times": {"this_property": ["r²SCAN DFPT Raman tensors and χ⁽²⁾ with their ground state (8 atoms, 4×4×4 k-mesh, 8×8×8 k-mesh for the density and further k-points of its own for the field's response): 6.2 min on 16 vCPUs (AMD EPYC).", "r²SCAN+rVV10 finite-difference Γ-point phonons with their ground state (8 atoms, 192 k-points): 1.7 min on 16 vCPUs (Intel Xeon).", "r²SCAN DFPT permittivity and Born charges with their ground state (8 atoms, 192 k-points, further k-points of its own for the field's response): 33 s on 16 vCPUs (Intel Xeon).", "Together these used 2.3 vCPU-hours."]}}